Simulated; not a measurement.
{"formula": "RbHoSeS", "space_group": "R3m", "property": "effective masses", "method": {"name": "r²SCAN+rVV10 without spin–orbit coupling or phonons, as the bare bands' conductivity masses, averaged over each edge's carriers at 300 K", "program": "Our DFT code and BoltzTraP2 26.3.1", "known_error": "We have no test with 4f electrons in the core, and in our tests against HSE06 with spin–orbit coupling, r²SCAN's mean masses were 8% off for the electrons of 12 semiconductors and 13% off for the holes of nine, which were mostly too light."}, "notes": ["A carrier's mass is the harmonic mean over directions.", "The distance to the next band is the least at one k-point, among the states within 0.1 eV of the edge.", "Real 4f levels, which are left out, can lie within the gap, and then take the place of a band edge.", "Spin–orbit coupling splits a degenerate valence top, and can make the holes' density-of-states mass lighter.", "Coordinates of k are in the reciprocal axes of the conventional cell.", "The remaining notes are on the crystal's structure and ground state.", "Ho is calculated as trivalent, with its 4f electrons held in the core, so their moment and levels are left out. Its PAW file is pslibrary's, regenerated with an added f projector that was set by agreement with VASP.", "The gap in r²SCAN+rVV10 is usually too narrow, but the 4f levels that are left out, above all Pr's and Tb's, can really lie inside a wide gap, and make the real one narrower still."], "values": {"electron_mass_mₑ": 0.52, "electron_masses_by_direction_mₑ": {"in the ab plane": 0.46, "along c": 0.67}, "electron_density_of_states_mass_mₑ": 1.3, "effective_density_of_conduction_states_at_300_K_per_cm3": 3.8e+19, "conduction_bottom_at": "zone-boundary point k = (0, 0.5, 1)", "distance_to_the_next_conduction_band_eV": 2.56, "hole_mass_mₑ": 0.78, "hole_masses_by_direction_mₑ": {"in the ab plane": 0.56, "along c": 4.3}, "hole_density_of_states_mass_mₑ": 1.6, "effective_density_of_valence_states_at_300_K_per_cm3": 5.2e+19, "valence_top_at": "Γ", "distance_to_the_next_valence_band_eV": 0.0}, "structure": {"cell": {"a": 4.09, "c": 23.264}, "sites": [["Rb", "3a", 0, 0, 0], ["Ho", "3a", 0, 0, 0.4948], ["Se", "3a", 0, 0, 0.23], ["S", "3a", 0, 0, 0.7669]], "relaxed_in": "r²SCAN+rVV10", "starting_structure": "a calculated one from the Open Quantum Materials Database"}, "ground_state": {"method": "r²SCAN+rVV10", "program": "our DFT code", "energy_above_hull_meV_per_atom": 5, "magnetic_order_without_4f_moments": "none"}, "notes_on_the_results": {"notes": ["Two bands meet at the valence top, to within 5 meV."]}, "run_times": {"this_property": ["Our DFT code, r²SCAN+rVV10 single point with band energies, 6 runs (4 atoms, 100 k-points): from 12 s (bands at 58 k-points) to 20 s (bands at 255 k-points) on 4 vCPUs (Intel Xeon), summing to 96 s.", "BoltzTraP2, band interpolation and Boltzmann transport (4 atoms, 4 bands, 600 irreducible k-points): 41 s on 4 vCPUs (Intel Xeon).", "Together these used 9.1 vCPU-minutes."]}}